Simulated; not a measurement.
{"formula": "Na3VS4", "space_group": "P-42_1c", "property": "refractive index and optical absorption", "method": {"name": "r²SCAN by independent particles, moved to HSE06's gap, without excitons, local fields, phonons or spin–orbit coupling", "program": "dft", "known_error": "In our tests on 54 crystals with direct gaps over 1.2 eV, it missed the refractive index measured below the gap by 3% on average, while Abbe numbers were about a quarter too high, and absorption near the edge was often only half the measured."}, "notes": ["The onsets share the error of HSE06's gap. We have no test on such crystals, and in our tests on other compounds of early transition metals HSE06 was usually wider than the measured gap, mostly an edge of absorption, by 0.4 to 1.0 eV.", "Coordinates of k are in the reciprocal axes of the conventional cell.", "The remaining notes are on the crystal's structure and ground state.", "The gap in r²SCAN is typically 20 to 30% too narrow, by our tests."], "caution": "The crystal's structure or ground state is in some doubt; see the notes after the results.", "values": {"refractive_index_at_long_wavelengths": 2.3, "electronic_permittivity": 5.3, "refractive_index_at_589_nm": 2.61, "refractive_index_at_589_nm_by_polarisation": {"across c": 2.59, "along c": 2.64}, "birefringence_at_long_wavelengths": 0.018, "birefringence_at_589_nm": 0.055, "abbe_number": null, "onset_of_direct_absorption_at_1_per_μm_eV": 2.55, "onset_above_band_gap_eV": 0.08, "onset_of_direct_absorption_at_10_per_μm_eV": 2.71, "direct_absorption_at_589_nm_per_μm": 0, "efficiency_of_an_ideal_solar_cell_0.5_μm_thick_by_direct_absorption_percent": 11.0}, "structure": {"cell": {"a": 13.464, "c": 7.938}, "sites": [["Na", "4c", 0, 0, 0.2087], ["Na", "4d", 0, 0.5, 0.0774], ["Na", "8e", 0.0447, 0.2551, 0.355], ["Na", "8e", 0.2002, 0.7529, 0.0662], ["V", "8e", 0.0113, 0.7382, 0.781], ["S", "8e", 0.0091, 0.1867, 0.0146], ["S", "8e", 0.0798, 0.8384, 0.6053], ["S", "8e", 0.1084, 0.6129, 0.8207], ["S", "8e", 0.1289, 0.3107, 0.6784]], "relaxed_in": "r²SCAN", "starting_structure": "a measured one from the Crystallography Open Database"}, "measured": ["The measured optical gap is about 2.1 eV, at an unstated temperature, by diffuse reflectance, on a powder, taken here to be of the form with space group P-42_1c (Ghazanfari et al., Inorganic Chemistry, 2024).", "A measured optical gap includes the effect of vibrations, which usually narrow it, by as much as 1 eV in the widest gaps. The exciton's binding lowers it too, and only some calculations include that. It can lie above a calculated one where the gap is indirect or forbidden, or where it is read from a Tauc plot, which depends on the kind of transition that is assumed."], "ground_state": {"method": "r²SCAN", "program": "dft", "energy_above_hull_meV_per_atom": 0, "magnetic_order": "none"}, "notes_on_the_results": {"notes": ["Every transition is moved up by 0.72 eV, which makes the least direct gap 2.54 eV, as in HSE06. The band gap in HSE06 is 2.47 eV, and without phonons nothing is absorbed between the two.", "The transition across r²SCAN's least direct gap, at a point near k = (0, 0, 0.28), is weak: its Kane energy 2|p|²/m is 0.12 eV, as a mean over polarisations (0.00 across c and 0.35 along c). The first transition at that point whose mean Kane energy is 1 eV or more lies 0.40 eV higher.", "The polarisations' onsets lie close together: their spread, from where one reaches 1 per μm to where all do, is 0.05 eV.", "Up to 10 eV, the mean ε₂, smoothed by 0.1 eV, has peaks of 7.0 at 3.0 eV, 5.7 at 4.0 eV and 5.1 at 5.4 eV.", "The mean index rises by 0.5546 from 656 to 486 nm, for an Abbe number of 2.9, which doesn't count, since the crystal absorbs at or near those wavelengths.", "Sunlight (AM1.5G) offers 6.6 mA/cm² above the band gap of 2.47 eV, of which a film 500 nm thick on a mirror, with no reflection at its front, absorbs 5.5 by direct transitions. With only the radiative loss of a perfect absorber with that gap, a film's efficiency would be 11.0%.", "The remaining notes are on the crystal's structure and ground state.", "Learned potentials relaxed some other structures of this formula and put them higher, and DFT didn't calculate them, so one may still be lower."]}, "run_times": {"this_property": ["HSE06 single point with band energies (64 atoms, 4 k-points, bands at 7 k-points): 4.1 min on 32 vCPUs (Intel Xeon).", "r²SCAN single point with independent-particle optics (64 atoms, 16 k-points, 562 bands, k·p interpolation between the k-points): 3.8 min on 16 vCPUs (Intel Xeon).", "r²SCAN single point with independent-particle optics (64 atoms, 16 k-points, 1 k-point for the optics, 145 empty bands): 2.4 min on 16 vCPUs (Intel Xeon).", "Together these used 3.8 vCPU-hours."]}}